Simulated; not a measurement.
{"material": "amorphous SiO₂/largely crystalline HfO₂ with an oxide layer of 50% La and 50% Y", "family": "dipole layers between amorphous silica and largely crystalline hafnia", "design": {"dopant": "Y", "codopant": "La", "share": 50}, "added_cations_1e14_per_cm2": {"La": 3.63, "Y": 3.63}, "method": "Learned potentials made this structure. NEP89 quenched the two films, and PET-MAD relaxed them, and then, with every mass set to 25 u, melted the middle of the stack at 5000 K, held it at 3200 K for 4.5 ps, cooled it to 1400 K in 9 ps and then to 100 K, and relaxed it. r²SCAN at 500 eV (PAW, Γ point, dipole correction) then relaxed it for up to 12 steps, towards 0.12 eV/Å. Atoms tagged 0 stayed where the potentials put them, and those tagged 2 moved as one body. The undoped stacks' and crystalline oxides' values were calculated beforehand in the DFT code, with the same PAW files. A threshold shift is the vacuum step of a blank, which is the same stack with a layer of HfO₂, less this stack's.", "check_against_measurements": "This method missed its check: for six elements, differences between mean shifts were 0.32 V off, where 0.25 was allowed and predicting no change gives 0.44. That supports a large change's direction, and not its size. The other quantities are unchecked. Measured with Y alone, in other stacks: −0.14 V for 0.1 nm of its oxide, and −0.22 V for 0.7 nm (Zheng et al., IEEE Transactions on Electron Devices, 2022).", "limits": "There is no silicon channel, gate metal or fixed charge, and the layer was put at the interface by hand. The potentials have no explicit long-range electrostatics. PET-MAD's energies favour large dipoles more than r²SCAN's do, so it probably exaggerates differences between layers. The slab's free faces can set its gap. The melt's height is fixed by an assumed volume for each oxide, which the added thickness mostly repeats.", "note": "This is one small glass. Its step scatters from glass to glass by 0.6 to 1.2 V, depending on the layer, so only the mean of many is a prediction. A state's shares are as the DFT code divides it among the atoms, and another division would give other shares.", "zero_of_the_shifts": "The blank only adds HfO₂ to HfO₂, which should shift nothing, yet its vacuum step lies 0.26 ± 0.05 V from that of the stack with no layer, for an unknown cause. So the zero of these shifts is unsure by about that much, and those from the blank were mostly more negative than the measured ones.", "threshold_shift_of_all_cells_V": {"mean": -0.47, "standard_error": 0.073, "cells": 127, "mean_from_the_stack_with_no_layer": -0.209}, "r2SCAN": {"vacuum_step_hafnia_less_silica_eV": 0.243, "slab_gap_eV": 3.264, "highest_filled_state_shares": {"O": 0.95, "Si": 0.02, "Hf": 0.0, "La": 0.02, "Y": 0.01}, "lowest_empty_state_shares": {"O": 0.62, "Si": 0.24, "Hf": 0.0, "La": 0.01, "Y": 0.13}, "threshold_shift_V": -2.101, "largest_force_left_eV_per_angstrom": 0.509, "dopants": {"La": {"effective_coordination_number": 5.67, "oxygen_bond_angstrom": 2.445, "share_of_its_oxygens_on_Si": 0.45, "share_of_its_oxygens_on_Hf": 0.7}, "Y": {"effective_coordination_number": 5.09, "oxygen_bond_angstrom": 2.233, "share_of_its_oxygens_on_Si": 0.62, "share_of_its_oxygens_on_Hf": 0.38}}, "Si_O_Si_bridges": 40, "oxygens_on_one_Si": 16, "O_O_bonds": 0}, "structure_from_the_learned_potentials": {"cell_angstrom": [10.5, 10.5, 30.0], "elements": "O O Si O Si O O O O O Si Si O O O O O O O Si O O Si O O O O O Si O O O O Si O Si O Si O O Si O O O Si O O O Si O Si Si Si Si Si O O O O O O O O O Si Si Si Si O Si O Si Hf O O O Hf Hf O O O O O O Hf Hf O O O O O O O O O O O O O O O Hf Hf O O Hf Hf O O Hf Hf O O O Hf O O Hf Hf Hf O Hf O O O O O Hf O O Hf Hf O Hf O O O O Hf Hf O O Hf Hf O O La Y O O La O O Y O O La O Y Y O O La O", "tags": "00010011011110000011101100110101000001010110010010111111110011111000000011221221212122212111122122222211211112222122112211212112221121111212111211111111111111111111", "positions_angstrom": [[3.497, 2.172, 6.536], [4.709, 10.22, 8.862], [0.591, 2.062, 8.897], [7.344, 2.506, 9.536], [2.102, 1.363, 6.546], [1.678, 7.81, 5.438], [0.697, 1.947, 10.501], [4.322, 1.617, 14.976], [9.574, 1.588, 8.554], [8.414, 0.406, 10.824], [7.368, 4.077, 9.917], [10.078, 5.008, 11.32], [3.776, 5.736, 10.813], [1.025, 2.388, 5.88], [9.637, 4.157, 6.628], [4.038, 8.484, 6.09], [7.383, 0.137, 8.505], [5.687, 0.768, 6.696], [4.709, 7.85, 11.251], [6.35, 4.501, 12.857], [1.093, 4.342, 11.082], [10.448, 8.305, 9.171], [4.42, 1.136, 9.866], [2.301, 2.889, 12.754], [1.365, 6.654, 7.818], [8.922, 6.267, 8.249], [7.908, 7.932, 10.053], [2.343, 7.86, 10.083], [2.509, 8.99, 6.196], [3.497, 6.746, 16.867], [2.26, 10.498, 5.67], [3.159, 1.968, 10.585], [4.19, 7.248, 8.466], [8.236, 1.189, 9.373], [9.948, 6.637, 5.903], [6.011, 10.142, 7.837], [7.526, 5.428, 6.209], [3.782, 7.158, 10.008], [5.747, 3.474, 6.61], [5.731, 9.039, 14.99], [4.978, 2.168, 7.15], [10.058, 6.478, 10.697], [8.928, 4.27, 10.39], [4.911, 2.234, 8.793], [9.001, 5.64, 6.757], [10.005, 10.342, 13.063], [5.216, 6.1, 6.57], [1.629, 1.094, 8.094], [1.827, 2.867, 11.234], [0.963, 3.523, 8.257], [4.187, 6.478, 12.253], [9.258, 7.254, 9.522], [7.29, 9.299, 14.535], [5.276, 2.938, 14.985], [8.652, 0.501, 12.512], [3.033, 6.633, 13.3], [7.48, 4.766, 13.935], [4.505, 4.338, 15.371], [6.573, 4.87, 8.663], [2.074, 9.091, 7.748], [7.386, 9.9, 12.892], [5.169, 0.581, 11.182], [8.319, 1.943, 13.049], [7.889, 10.489, 15.402], [0.639, 0.122, 14.324], [6.244, 4.941, 7.056], [4.938, 7.596, 7.098], [1.471, 7.997, 8.744], [6.199, 8.6, 7.37], [1.042, 6.544, 6.219], [1.518, 5.007, 5.935], [0.704, 3.779, 6.655], [1.58, 1.51, 18.51], [2.126, 2.123, 20.228], [6.336, 6.504, 22.747], [9.836, 3.982, 22.557], [8.38, 6.686, 18.488], [8.085, 5.389, 23.039], [8.081, 9.268, 24.493], [7.872, 2.79, 20.368], [6.335, 3.98, 22.555], [6.568, 6.88, 19.499], [2.835, 6.504, 22.749], [3.263, 2.364, 17.573], [4.585, 5.39, 23.039], [1.084, 0.142, 23.025], [8.088, 6.829, 24.559], [4.746, 0.1, 20.893], [9.834, 1.261, 22.739], [2.418, 7.862, 19.242], [6.487, 2.564, 15.942], [9.343, 4.215, 15.795], [10.386, 6.62, 18.038], [4.582, 9.269, 24.497], [4.585, 6.829, 24.562], [0.276, 3.227, 18.6], [6.332, 9.232, 22.544], [4.583, 4.015, 24.508], [9.835, 6.507, 22.737], [4.583, 1.574, 24.554], [9.835, 9.235, 22.542], [6.336, 7.979, 24.13], [3.569, 4.272, 17.218], [8.554, 8.526, 19.38], [2.835, 9.23, 22.543], [8.871, 6.05, 14.769], [9.696, 9.916, 20.224], [6.349, 0.33, 18.845], [7.93, 0.086, 20.923], [1.084, 5.39, 23.038], [9.835, 7.977, 24.124], [1.086, 4.016, 24.51], [1.084, 1.573, 24.556], [0.242, 6.41, 15.333], [2.835, 7.978, 24.13], [2.834, 1.256, 22.738], [0.996, 4.78, 20.909], [2.971, 9.454, 20.31], [9.835, 2.723, 24.137], [6.334, 2.722, 24.136], [5.289, 8.528, 18.064], [9.601, 3.949, 20.367], [8.083, 4.015, 24.512], [8.715, 4.72, 18.611], [2.833, 3.98, 22.554], [4.402, 5.409, 20.836], [8.345, 5.403, 20.948], [4.583, 0.14, 23.023], [1.08, 6.828, 24.559], [6.334, 1.257, 22.741], [6.285, 1.52, 20.459], [2.848, 3.95, 20.497], [8.084, 1.573, 24.558], [4.152, 6.767, 19.038], [1.113, 10.109, 20.914], [4.568, 8.126, 20.551], [2.731, 5.094, 18.854], [1.083, 9.268, 24.496], [0.014, 4.723, 17.284], [8.084, 0.143, 23.024], [7.838, 6.55, 16.592], [5.254, 5.182, 18.038], [6.286, 8.924, 19.873], [2.834, 2.722, 24.133], [9.946, 5.161, 12.928], [2.074, 0.12, 13.542], [5.524, 6.798, 15.872], [8.596, 2.137, 15.192], [7.962, 7.819, 14.311], [1.753, 4.404, 16.314], [4.975, 0.271, 17.015], [5.504, 3.174, 13.331], [5.49, 5.913, 12.994], [6.379, 4.658, 20.089], [10.366, 0.385, 18.69], [0.194, 1.524, 15.013], [1.433, 8.021, 16.938], [6.531, 4.376, 11.257], [6.565, 9.239, 10.971], [3.704, 1.187, 12.977], [0.702, 9.447, 15.434], [4.95, 2.912, 20.11], [1.604, 4.929, 14.075], [2.858, 10.381, 18.46]]}, "structure_after_r2SCAN": {"cell_angstrom": [10.5, 10.5, 30.0], "elements": "O O Si O Si O O O O O Si Si O O O O O O O Si O O Si O O O O O Si O O O O Si O Si O Si O O Si O O O Si O O O Si O Si Si Si Si Si O O O O O O O O O Si Si Si Si O Si O Si Hf O O O Hf Hf O O O O O O Hf Hf O O O O O O O O O O O O O O O Hf Hf O O Hf Hf O O Hf Hf O O O Hf O O Hf Hf Hf O Hf O O O O O Hf O O Hf Hf O Hf O O O O Hf Hf O O Hf Hf O O La Y O O La O O Y O O La O Y Y O O La O", "tags": "00010011011110000011101100110101000001010110010010111111110011111000000011221221212122212111122122222211211112222122112211212112221121111212111211111111111111111111", "positions_angstrom": [[3.497, 2.172, 6.536], [4.709, 10.22, 8.862], [0.591, 2.062, 8.897], [7.33, 2.496, 9.508], [2.102, 1.363, 6.546], [1.678, 7.81, 5.438], [0.703, 1.904, 10.491], [4.958, 1.046, 14.656], [9.574, 1.588, 8.554], [8.43, 0.431, 10.841], [7.429, 4.069, 9.855], [10.148, 4.935, 11.235], [3.732, 5.746, 10.786], [1.025, 2.388, 5.88], [9.637, 4.157, 6.628], [4.038, 8.484, 6.09], [7.383, 0.137, 8.505], [5.687, 0.768, 6.696], [4.785, 7.802, 11.215], [6.351, 4.352, 12.737], [1.177, 4.3, 10.973], [10.448, 8.305, 9.171], [4.442, 1.117, 9.847], [2.314, 2.809, 12.715], [1.365, 6.654, 7.818], [8.922, 6.267, 8.249], [7.922, 7.917, 10.035], [2.362, 7.895, 10.071], [2.509, 8.99, 6.196], [3.33, 6.049, 16.498], [2.26, 10.498, 5.67], [3.166, 1.926, 10.529], [4.19, 7.248, 8.466], [8.236, 1.189, 9.373], [9.948, 6.637, 5.903], [6.011, 10.142, 7.837], [7.526, 5.428, 6.209], [3.785, 7.166, 10.005], [5.747, 3.474, 6.61], [5.947, 8.514, 14.763], [4.978, 2.168, 7.15], [10.084, 6.424, 10.654], [9.007, 4.197, 10.279], [4.911, 2.234, 8.793], [9.001, 5.64, 6.757], [10.23, 10.162, 12.898], [5.216, 6.1, 6.57], [1.629, 1.094, 8.094], [1.851, 2.813, 11.201], [0.963, 3.523, 8.257], [4.204, 6.481, 12.221], [9.275, 7.243, 9.524], [7.502, 8.884, 14.458], [5.694, 2.503, 14.722], [8.812, 0.33, 12.535], [3.084, 6.806, 13.248], [7.402, 4.716, 13.841], [4.635, 3.725, 15.052], [6.573, 4.87, 8.663], [2.074, 9.091, 7.748], [7.616, 9.651, 12.864], [5.213, 0.55, 11.138], [8.54, 1.671, 13.304], [8.04, 10.021, 15.404], [0.875, -0.373, 14.148], [6.244, 4.941, 7.056], [4.938, 7.596, 7.098], [1.471, 7.997, 8.744], [6.199, 8.6, 7.37], [1.042, 6.544, 6.219], [1.518, 5.007, 5.935], [0.704, 3.779, 6.655], [1.445, 0.699, 17.688], [1.995, 1.297, 19.478], [6.226, 5.729, 22.206], [9.726, 3.206, 22.016], [8.42, 5.874, 18.391], [7.976, 4.614, 22.498], [7.972, 8.493, 23.952], [7.728, 2.05, 19.792], [6.226, 3.204, 22.014], [6.452, 6.108, 19.093], [2.725, 5.728, 22.208], [3.256, 1.504, 16.95], [4.475, 4.614, 22.498], [0.974, -0.634, 22.484], [7.979, 6.054, 24.018], [4.628, -0.638, 20.37], [9.725, 0.485, 22.198], [2.265, 7.091, 18.968], [6.865, 2.412, 15.765], [9.527, 3.758, 15.471], [10.392, 5.979, 17.936], [4.473, 8.494, 23.956], [4.476, 6.053, 24.021], [0.13, 2.307, 17.936], [6.223, 8.457, 22.002], [4.474, 3.24, 23.967], [9.726, 5.731, 22.196], [4.473, 0.798, 24.013], [9.726, 8.46, 22.0], [6.226, 7.203, 23.588], [3.535, 3.437, 16.748], [8.416, 7.761, 19.135], [2.725, 8.454, 22.002], [8.952, 5.659, 14.697], [9.619, 9.196, 19.738], [6.278, -0.458, 18.364], [7.873, -0.573, 20.407], [0.974, 4.614, 22.497], [9.726, 7.202, 23.583], [0.976, 3.24, 23.969], [0.975, 0.797, 24.015], [0.345, 5.946, 15.348], [2.725, 7.203, 23.589], [2.724, 0.481, 22.196], [0.87, 3.889, 20.339], [2.872, 8.757, 19.838], [9.725, 1.947, 23.596], [6.225, 1.946, 23.594], [5.158, 7.739, 17.638], [9.514, 3.088, 19.81], [7.974, 3.24, 23.97], [8.844, 3.92, 18.074], [2.724, 3.204, 22.013], [4.247, 4.606, 20.322], [8.284, 4.652, 20.334], [4.474, -0.635, 22.482], [0.97, 6.053, 24.018], [6.225, 0.481, 22.2], [6.184, 0.748, 19.939], [2.73, 3.041, 19.961], [7.975, 0.798, 24.016], [3.953, 5.984, 18.658], [1.01, 9.413, 20.423], [4.449, 7.382, 20.109], [2.53, 4.227, 18.334], [0.974, 8.492, 23.955], [0.222, 4.169, 16.994], [7.975, -0.632, 22.483], [7.87, 6.01, 16.44], [5.115, 4.457, 17.654], [6.181, 8.116, 19.441], [2.725, 1.947, 23.592], [10.006, 5.0, 12.828], [2.28, -0.087, 13.385], [5.545, 6.179, 15.73], [8.88, 1.6, 15.489], [8.298, 7.514, 14.188], [1.804, 3.631, 15.785], [4.869, -0.503, 16.588], [5.772, 2.863, 13.054], [5.315, 5.619, 12.963], [6.22, 3.888, 19.593], [10.378, -0.644, 18.051], [0.514, 0.759, 15.3], [1.326, 7.6, 16.816], [6.61, 4.464, 11.161], [6.626, 9.224, 11.015], [3.781, 1.144, 12.868], [0.97, 8.715, 14.87], [4.813, 2.12, 19.543], [1.78, 4.959, 13.926], [2.731, 9.524, 17.877]]}, "run_times": ["melt and quench of 2 cells with the learned potential PET-MAD, 64 runs (164 atoms): 2,555 to 6,030 s each on 4 vCPUs (AMD EPYC, Intel Xeon).", "r²SCAN relaxation, 128 runs (164 atoms): 91 to 1,056 s each on 16 vCPUs (AMD EPYC, Intel Xeon).", "HSE06 single point, 4 runs (164 atoms): 394 to 1,043 s each on 16 vCPUs (AMD EPYC, Intel Xeon)."]}